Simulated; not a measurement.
{"formula": "CuCl2", "space_group": "C2/m", "property": "electric field gradients and quadrupole couplings", "method": {"name": "r²SCAN+U+rVV10 (U = 3 eV on Cu)", "program": "dft", "known_error": "In our tests on 74 crystals, none a known magnet or with a U, 83 quadrupole couplings lay typically 10% from the measured ones, but small ones can be far off, and in four salts with nearly degenerate d orbitals Fe's Mössbauer splittings were mostly 1.6 to 3 times too large."}, "notes": ["The gradients are for atoms at rest. Vzz is the tensor's principal value of largest size. A coupling is the size of eQVzz/h, for the isotope's tabulated quadrupole moment Q (Stone, IAEA, INDC(NDS)-0833, 2021).", "The remaining notes are on the crystal's structure and ground state.", "A non-collinear magnetic order, of which none was calculated, may be lower.", "In our tests on five chlorides and bromides, the gap in r²SCAN with a U was up to 1.5 eV too narrow.", "r²SCAN+U+rVV10 can choose the wrong magnetic order, or give one to a crystal that really has none."], "caution": "The crystal's structure or ground state is in some doubt; see the notes after the results.", "values": {"sites": {"Cu": {"Vzz_1e21_V_per_m2": -13.2, "asymmetry": 0.03, "Vzz_axis": "at 90° to its shortest bond (to Cl)", "isotope": "63Cu", "quadrupole_coupling_size_MHz": 70.3, "highest_NQR_line_MHz": 35.2}, "Cl": {"Vzz_1e21_V_per_m2": -10.9, "asymmetry": 0.33, "isotope": "35Cl", "quadrupole_coupling_size_MHz": 21.6, "highest_NQR_line_MHz": 11.0}}}, "structure": {"cell": {"a": 6.709, "b": 3.296, "c": 6.517, "beta": 118.4}, "sites": [["Cu", "2a", 0, 0, 0], ["Cl", "4i", 0.2709, 0, 0.7628]], "relaxed_in": "r²SCAN+U+rVV10 (U = 3 eV on Cu)", "starting_structure": "a measured one from the Crystallography Open Database"}, "ground_state": {"method": "r²SCAN+U+rVV10", "program": "dft", "energy_above_hull_meV_per_atom": 0, "magnetic_order": "antiferromagnetic"}, "notes_on_the_results": {"notes": ["By Löwdin's projections, Cu's d orbitals hold 9.43 electrons, and dxy + dx²−y² − (dxz + dyz)/2 − dz² is −0.53, with z along the axis of Vzz. These counts move charge from anions to cations, so they compare only between sites with like neighbours, and to about 0.03 electron. A positive imbalance makes Vzz more positive, but uneven p orbitals, which aren't counted, often outweigh it.", "The gradients are those of the magnetic state, whose order, uneven filling of the orbitals or slight distortion can give a site a gradient or an asymmetry that the structure's symmetry forbids. Where it makes a site's atoms differ, the largest is given. Vzz runs from −10.9 to −10.6 at Cl. An NQR line leaves out the hyperfine field of that order, which would split it.", "The remaining notes are on the crystal's structure and ground state.", "Learned potentials relaxed some other structures of this formula and put them higher, and DFT didn't calculate them, so one may still be lower.", "The electrons with a U may settle in several states, and this is the lowest that a search found in this cell."]}, "run_times": {"this_property": ["r²SCAN+U+rVV10 single point with electric field gradients (12 atoms, 216 k-points, spin-polarised): 28 s on 16 vCPUs (AMD EPYC).", "r²SCAN+U+rVV10 single point (12 atoms, 216 k-points, spin-polarised): 32 s on 16 vCPUs (AMD EPYC).", "Together these used 16 vCPU-minutes."]}}